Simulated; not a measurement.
{"formula": "Tl2SrPu3O12", "space_group": "P-1", "property": "magnetic ground state among collinear orders", "method": {"name": "r²SCAN+U (U = 1 eV on Pu)", "program": "dft", "known_error": "Our tests don't give its error for the magnetic order of a compound of Np or Pu, and it can choose the wrong order, or give one to a crystal that really has none."}, "notes": ["The moments are spins alone, and a site's is that within a sphere whose radius is about 0.4 of its atom's shortest bond.", "A label such as Pu1 counts that element's sites, in the structure's order.", "The values with spin–orbit coupling rest on a further run, with no atom moved and the spins started along c. All the others leave it out. A small change in an actinide's spin doesn't show that the coupling matters little.", "The moments on plutonium are the spins alone, without the orbital moment, which opposes the spin and is usually as large or larger. The real moments on plutonium, and their order, may be quite different, or they may vanish.", "With spin–orbit coupling a gap in r²SCAN+U is usually too narrow, so it needn't be nearer the real one than the gap without.", "With a U, an order of the f orbitals can distort a crystal far more than it really does."], "caution": "Some of these results are doubtful; see the notes after them.", "structure": {"cell": {"a": 7.076, "b": 7.082, "c": 7.244, "alpha": 68.2, "beta": 68.08, "gamma": 69.31}, "sites": [["Tl", "2i", 0.4022, 0.4064, 0.3693], ["Sr", "1a", 0, 0, 0], ["Pu", "1b", 0, 0, 0.5], ["Pu", "1c", 0, 0.5, 0], ["Pu", "1d", 0.5, 0, 0], ["O", "2i", 0.107, 0.7394, 0.747], ["O", "2i", 0.1303, 0.146, 0.5487], ["O", "2i", 0.1385, 0.5555, 0.1353], ["O", "2i", 0.2575, 0.2667, 0.8971], ["O", "2i", 0.2676, 0.8916, 0.2391], ["O", "2i", 0.45, 0.871, 0.8525]], "relaxed_in": "r²SCAN+U (U = 1 eV on Pu)", "starting_structure": "a calculated one from the Alexandria database"}, "values": {"magnetic_order": "ferrimagnetic", "kind_of_order_is_decided_in_this_method": false, "net_moment_μB_per_formula_unit": 2.0, "magnetisation_T": 0.077, "site_moments_μB": {"Pu1": 1.7, "Pu3": -1.06, "Pu2": 1.15, "O5": 0.06, "O1": -0.1, "O3": -0.06, "O2": -0.1, "O6": 0.05}, "with_spin_orbit": {"sizes_of_spin_moments_μB": {"Pu": {"from": 1.0, "to": 1.56}}, "net_spin_moment_μB_per_formula_unit": 1.87}, "without_it_on_the_same_k_points": {"sizes_of_spin_moments_μB": {"Pu": {"from": 1.06, "to": 1.7}}, "net_spin_moment_μB_per_formula_unit": 2.0}, "list_of_orders": [{"order": "spins opposed in all of the Pu1–Pu3 pairs at 4.01 Å, none of the Pu1–Pu2 pairs at 4.02 Å, all of the Pu2–Pu3 pairs at 4.02 Å, none at 5.82 Å and all of the Pu1–Pu2 pairs at 5.93 Å", "energy_meV_per_magnetic_atom": -7.1}, {"order": "the ground state's order (spins opposed in all of the Pu1–Pu3 pairs at 4.01 Å, none of the Pu1–Pu2 pairs at 4.02 Å, all of the Pu2–Pu3 pairs at 4.02 Å, all at 5.82 Å and none of the Pu1–Pu2 pairs at 5.93 Å)", "energy_meV_per_magnetic_atom": -6.9}, {"order": "spins opposed in half of the Pu1–Pu3 pairs at 4.01 Å, none of the Pu1–Pu2 pairs at 4.02 Å, half of the Pu2–Pu3 pairs at 4.02 Å, half at 5.82 Å and none of the Pu1–Pu2 pairs at 5.93 Å", "energy_meV_per_magnetic_atom": -2.9}, {"order": "parallel spins", "energy_meV_per_magnetic_atom": 0}, {"order": "spins opposed in none of the Pu1–Pu3 pairs at 4.01 Å, all of the Pu1–Pu2 pairs at 4.02 Å, all of the Pu2–Pu3 pairs at 4.02 Å, none at 5.82 Å and none of the Pu1–Pu2 pairs at 5.93 Å", "energy_meV_per_magnetic_atom": 3.5}]}, "ground_state": {"method": "r²SCAN+U", "program": "dft", "energy_above_hull_meV_per_atom": 171}, "notes_on_the_results": {"notes": ["By their coarse meshes of k-points, the list's energies can be several meV off.", "The crystal's relaxation began in space group R-3m with 18 atoms in the primitive cell, and didn't keep that symmetry.", "The magnetic order is undecided, since the lowest states are too close to rank with confidence. One of them has opposed spins and no net moment, and the values are for another. Spins are opposed in all of the Pu1–Pu3 pairs at 4.01 Å and in none of the Pu1–Pu2 pairs at 4.02 Å. The pairs that O bridges at over 140° are Pu–O–Pu at 4.02 Å (140 to 142°), half opposed.", "This is the lowest state found from 21 collinear starts. The list's distances and energies, per Pu, are from rougher runs with fewer k-points, on the structure relaxed from parallel spins. With the two compared states relaxed and with the full k-points, this state lies 7.1 meV per Pu below parallel spins. The list leaves out further states, from −2.9 up.", "The electrons with a U may settle in several states, and this is the lowest that a search found in this cell. The orbitals with a U have less symmetry than the starting structure, and the atoms were free to follow. A run that starts from free atoms' orbitals, with high parallel spins, ends instead in another insulating state. That lies 4 meV per atom above the lowest state that a search of the orbitals finds, with both on a starting guess that a learned potential had relaxed and DFT hadn't."]}}